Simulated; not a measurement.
{"material": "amorphous SiO₂/largely crystalline HfO₂ with an oxide layer of 50% Al and 50% Hg", "family": "dipole layers between amorphous silica and largely crystalline hafnia", "design": {"dopant": "Hg", "codopant": "Al", "share": 50}, "added_cations_1e14_per_cm2": {"Al": 3.63, "Hg": 3.63}, "method": "Learned potentials made this structure. NEP89 quenched the two films, and PET-MAD relaxed them, and then, with every mass set to 25 u, melted the middle of the stack at 5000 K, held it at 3200 K for 4.5 ps, cooled it to 1400 K in 9 ps and then to 100 K, and relaxed it. r²SCAN at 500 eV (PAW, Γ point, dipole correction) then relaxed it for up to 12 steps, towards 0.12 eV/Å. Atoms tagged 0 stayed where the potentials put them, and those tagged 2 moved as one body. The undoped stacks' and crystalline oxides' values were calculated beforehand in the DFT code, with the same PAW files. A threshold shift is the vacuum step of a blank, which is the same stack with a layer of HfO₂, less this stack's.", "check_against_measurements": "This method missed its check: for six elements, differences between mean shifts were 0.32 V off, where 0.25 was allowed and predicting no change gives 0.44. That supports a large change's direction, and not its size. The other quantities are unchecked. Measured with Al alone, in other stacks: +40 mV for each 10¹⁴/cm² (Suarez-Segovia et al., IEEE Electron Device Letters), and +0.12 V for 0.56 nm of its oxide (Zheng et al., IEEE Transactions on Electron Devices, 2022). No measured shift was compared for Hg.", "limits": "There is no silicon channel, gate metal or fixed charge, and the layer was put at the interface by hand. The potentials have no explicit long-range electrostatics. PET-MAD's energies favour large dipoles more than r²SCAN's do, so it probably exaggerates differences between layers. The slab's free faces can set its gap. The melt's height is fixed by an assumed volume for each oxide, which the added thickness mostly repeats.", "note": "This is one small glass. Its step scatters from glass to glass by 0.6 to 1.2 V, depending on the layer, so only the mean of many is a prediction. A state's shares are as the DFT code divides it among the atoms, and another division would give other shares.", "zero_of_the_shifts": "The blank only adds HfO₂ to HfO₂, which should shift nothing, yet its vacuum step lies 0.26 ± 0.05 V from that of the stack with no layer, for an unknown cause. So the zero of these shifts is unsure by about that much, and those from the blank were mostly more negative than the measured ones.", "threshold_shift_of_all_cells_V": {"mean": -0.323, "standard_error": 0.075, "cells": 103, "mean_from_the_stack_with_no_layer": -0.052}, "r2SCAN": {"vacuum_step_hafnia_less_silica_eV": -1.231, "slab_gap_eV": 2.839, "highest_filled_state_shares": {"Si": 0.0, "O": 0.9, "Hf": 0.04, "Al": 0.01, "Hg": 0.05}, "lowest_empty_state_shares": {"Si": 0.01, "O": 0.52, "Hf": 0.05, "Al": 0.02, "Hg": 0.41}, "threshold_shift_V": -0.249, "largest_force_left_eV_per_angstrom": 0.032, "dopants": {"Al": {"effective_coordination_number": 3.91, "oxygen_bond_angstrom": 1.767, "share_of_its_oxygens_on_Si": 0.27, "share_of_its_oxygens_on_Hf": 0.67}, "Hg": {"effective_coordination_number": 2.34, "oxygen_bond_angstrom": 2.093, "share_of_its_oxygens_on_Si": 0.25, "share_of_its_oxygens_on_Hf": 0.75}}, "Si_O_Si_bridges": 45, "oxygens_on_one_Si": 6, "O_O_bonds": 0}, "structure_from_the_learned_potentials": {"cell_angstrom": [10.5, 10.5, 29.0], "elements": "Si O Si O O O O O O Si O O Si O O O Si O O O Si O O O Si O O O O O Si O Si Si Si Si Si Si O O O O O Si Si O O O Si O O Si O Si Si O O Si O Si O O O O Si O O O O O Si O O Hf O O O O O O O O Hf Hf O Hf O O Hf O O O O O O O O O Hf Hf Hf Hf Hf Hf Hf O Hf O O O O O Hf Hf Hf Hf O O O Hf O O O Hf O O O Hf O O O O O Hf Hf O O O O Hf O Hf O O Al O O Al O O O Hg O Al O O Hg O Al Hg O Hg", "tags": "001010011000010001111111000001010000111000110110110101100110010001101110211221221112112121212112221212111221111211212211222211222212122112121221111111111111111111", "positions_angstrom": [[4.132, 8.754, 6.012], [2.688, 8.373, 5.31], [0.296, 9.532, 12.007], [7.721, 10.191, 6.373], [0.008, 8.154, 11.202], [3.812, 10.216, 6.619], [1.936, 1.716, 6.13], [4.163, 2.745, 10.337], [2.672, 8.386, 19.904], [5.612, 3.394, 6.723], [0.353, 2.418, 8.22], [10.269, 0.332, 6.726], [8.254, 7.881, 8.547], [9.458, 2.726, 10.42], [8.756, 3.938, 7.982], [3.432, 5.638, 8.43], [9.342, 2.672, 8.813], [1.873, 1.985, 10.783], [3.032, 5.555, 14.778], [6.683, 2.417, 10.623], [2.854, 5.428, 13.177], [5.635, 4.844, 10.46], [8.24, 2.073, 12.669], [1.362, 6.207, 9.997], [0.407, 1.832, 6.681], [3.043, 1.366, 8.399], [9.001, 9.326, 8.53], [4.945, 4.82, 6.3], [0.233, 7.231, 5.631], [3.867, 0.118, 10.356], [9.237, 6.753, 6.07], [3.273, 7.976, 10.052], [8.638, 3.799, 6.355], [2.546, 6.866, 9.055], [3.883, 5.871, 6.875], [1.753, 7.31, 6.157], [0.581, 6.63, 11.362], [6.676, 2.249, 12.25], [4.176, 9.232, 12.414], [9.83, 2.774, 5.854], [2.514, 5.866, 5.98], [5.71, 3.415, 8.328], [0.317, 2.413, 12.749], [1.905, 2.456, 12.355], [7.04, 8.724, 6.154], [6.062, 3.687, 12.837], [1.821, 9.754, 11.539], [8.46, 1.379, 8.335], [5.572, 3.343, 9.89], [9.874, 0.28, 11.533], [4.424, 7.41, 6.9], [8.253, 6.929, 11.564], [5.634, 8.903, 5.349], [5.731, 5.097, 12.045], [9.607, 1.866, 11.8], [9.16, 6.843, 7.693], [8.917, 5.226, 5.642], [3.189, 1.53, 9.962], [7.956, 7.269, 9.998], [3.354, 1.25, 6.831], [6.888, 8.104, 7.675], [9.609, 5.962, 11.654], [7.098, 3.296, 6.058], [4.581, 2.198, 6.319], [8.854, 0.055, 7.485], [2.82, 1.4, 13.157], [5.775, 1.075, 12.801], [1.863, 7.658, 7.777], [7.038, 6.019, 12.215], [1.651, 6.436, 12.607], [3.289, 9.271, 11.064], [8.114, 7.74, 5.407], [9.148, 1.581, 23.636], [6.662, 1.635, 18.276], [5.185, 0.275, 17.74], [6.339, 1.579, 23.686], [9.149, 5.084, 23.634], [2.356, 10.392, 18.19], [1.409, 3.33, 21.874], [3.904, 8.58, 23.637], [2.747, 6.298, 17.738], [8.285, 5.111, 19.993], [1.679, 8.236, 18.058], [10.443, 10.328, 23.263], [5.362, 6.383, 17.859], [4.175, 3.354, 19.581], [3.899, 1.586, 23.632], [9.156, 7.147, 15.202], [7.776, 1.581, 22.163], [5.251, 1.571, 19.798], [3.94, 6.829, 21.677], [7.131, 1.832, 15.944], [9.155, 8.582, 23.637], [2.797, 3.438, 18.051], [4.764, 7.873, 14.838], [3.896, 5.084, 23.638], [6.338, 5.079, 23.687], [3.934, 3.337, 21.677], [6.751, 5.028, 18.494], [5.193, 6.83, 23.263], [5.191, 9.448, 16.246], [2.528, 5.082, 22.161], [9.312, 3.184, 19.603], [9.27, 7.014, 19.459], [4.249, 6.908, 19.547], [6.659, 3.331, 21.874], [10.446, 6.83, 23.258], [10.408, 1.385, 19.41], [6.956, 8.623, 16.139], [4.21, 0.091, 14.926], [0.442, 3.77, 18.654], [9.185, 3.329, 21.68], [4.201, 6.505, 16.155], [1.547, 1.821, 18.331], [7.776, 5.081, 22.163], [4.077, 10.304, 19.484], [9.188, 10.329, 21.679], [1.09, 5.081, 23.684], [8.137, 6.526, 17.839], [9.083, 10.269, 19.5], [1.089, 1.58, 23.69], [6.345, 8.582, 23.688], [6.662, 10.33, 21.871], [5.189, 3.331, 23.261], [3.754, 8.371, 17.114], [8.068, 0.214, 17.906], [6.664, 6.832, 21.876], [5.196, 10.329, 23.261], [1.412, 10.331, 21.875], [3.939, 10.327, 21.68], [0.58, 6.45, 18.816], [9.189, 6.832, 21.677], [5.552, 3.426, 17.994], [2.532, 8.582, 22.163], [2.525, 1.581, 22.164], [2.742, 1.684, 20.027], [8.09, 8.563, 20.069], [1.415, 6.832, 21.869], [5.42, 5.096, 19.993], [10.439, 3.329, 23.263], [5.175, 8.64, 19.668], [7.781, 8.581, 22.164], [1.096, 8.579, 23.686], [2.789, 5.076, 20.053], [4.255, 0.355, 13.184], [4.35, 5.77, 12.556], [2.439, 3.956, 12.639], [1.744, 5.022, 18.595], [7.927, 1.605, 20.047], [8.042, 3.344, 18.092], [0.223, 9.315, 13.617], [2.086, 0.184, 15.399], [10.349, 8.837, 18.843], [7.727, 7.06, 16.168], [6.442, 5.803, 15.645], [1.059, 8.561, 16.14], [6.799, 3.794, 15.456], [8.109, 8.276, 12.462], [10.404, 8.225, 14.916], [9.172, 1.568, 16.026], [0.668, 1.449, 16.439], [6.344, 8.156, 13.507]]}, "structure_after_r2SCAN": {"cell_angstrom": [10.5, 10.5, 29.0], "elements": "Si O Si O O O O O O Si O O Si O O O Si O O O Si O O O Si O O O O O Si O Si Si Si Si Si Si O O O O O Si Si O O O Si O O Si O Si Si O O Si O Si O O O O Si O O O O O Si O O Hf O O O O O O O O Hf Hf O Hf O O Hf O O O O O O O O O Hf Hf Hf Hf Hf Hf Hf O Hf O O O O O Hf Hf Hf Hf O O O Hf O O O Hf O O O Hf O O O O O Hf Hf O O O O Hf O Hf O O Al O O Al O O O Hg O Al O O Hg O Al Hg O Hg", "tags": "001010011000010001111111000001010000111000110110110101100110010001101110211221221112112121212112221212111221111211212211222211222212122112121221111111111111111111", "positions_angstrom": [[4.132, 8.754, 6.012], [2.688, 8.373, 5.31], [0.342, 9.53, 11.974], [7.721, 10.191, 6.373], [0.053, 8.126, 11.218], [3.812, 10.216, 6.619], [1.936, 1.716, 6.13], [4.212, 2.728, 10.351], [2.808, 8.504, 19.856], [5.612, 3.394, 6.723], [0.353, 2.418, 8.22], [10.269, 0.332, 6.726], [8.254, 7.881, 8.547], [9.486, 2.728, 10.418], [8.756, 3.938, 7.982], [3.432, 5.638, 8.43], [9.342, 2.672, 8.813], [1.914, 2.003, 10.771], [3.116, 5.589, 14.785], [6.738, 2.413, 10.599], [2.91, 5.411, 13.193], [5.686, 4.833, 10.455], [8.29, 2.042, 12.656], [1.382, 6.194, 9.997], [0.407, 1.832, 6.681], [3.043, 1.366, 8.399], [9.001, 9.326, 8.53], [4.945, 4.82, 6.3], [0.233, 7.231, 5.631], [3.914, 0.115, 10.337], [9.237, 6.753, 6.07], [3.305, 7.968, 10.025], [8.638, 3.799, 6.355], [2.546, 6.866, 9.055], [3.883, 5.871, 6.875], [1.753, 7.31, 6.157], [0.62, 6.604, 11.373], [6.732, 2.221, 12.224], [4.19, 9.21, 12.388], [9.83, 2.774, 5.854], [2.514, 5.866, 5.98], [5.71, 3.415, 8.328], [0.362, 2.376, 12.739], [1.95, 2.44, 12.349], [7.04, 8.724, 6.154], [6.12, 3.653, 12.818], [1.847, 9.761, 11.458], [8.46, 1.379, 8.335], [5.612, 3.334, 9.888], [9.912, 0.265, 11.482], [4.424, 7.41, 6.9], [8.299, 6.899, 11.553], [5.634, 8.903, 5.349], [5.789, 5.07, 12.042], [9.651, 1.844, 11.782], [9.16, 6.843, 7.693], [8.917, 5.226, 5.642], [3.228, 1.528, 9.958], [7.978, 7.251, 9.993], [3.354, 1.25, 6.831], [6.888, 8.104, 7.675], [9.651, 5.929, 11.641], [7.098, 3.296, 6.058], [4.581, 2.198, 6.319], [8.854, 0.055, 7.485], [2.882, 1.371, 13.108], [5.84, 1.025, 12.739], [1.863, 7.658, 7.777], [7.092, 5.991, 12.216], [1.706, 6.403, 12.601], [3.322, 9.266, 11.031], [8.114, 7.74, 5.407], [9.285, 1.687, 23.591], [6.786, 1.729, 18.23], [5.326, 0.352, 17.693], [6.476, 1.685, 23.641], [9.286, 5.189, 23.589], [2.496, 10.505, 18.144], [1.546, 3.436, 21.83], [4.041, 8.686, 23.592], [2.85, 6.395, 17.688], [8.415, 5.211, 19.953], [1.794, 8.319, 18.017], [10.58, 10.434, 23.218], [5.471, 6.445, 17.81], [4.302, 3.456, 19.535], [4.036, 1.692, 23.587], [9.305, 7.204, 15.194], [7.914, 1.686, 22.118], [5.376, 1.669, 19.75], [4.077, 6.935, 21.632], [7.262, 1.951, 15.876], [9.292, 8.688, 23.592], [2.92, 3.541, 18.008], [4.865, 7.94, 14.805], [4.033, 5.189, 23.593], [6.475, 5.185, 23.642], [4.071, 3.443, 21.632], [6.88, 5.118, 18.461], [5.33, 6.936, 23.218], [5.317, 9.518, 16.211], [2.665, 5.187, 22.116], [9.433, 3.284, 19.561], [9.388, 7.121, 19.416], [4.378, 7.009, 19.506], [6.796, 3.436, 21.829], [10.583, 6.936, 23.214], [10.53, 1.488, 19.371], [7.079, 8.697, 16.107], [4.307, 0.136, 14.889], [0.57, 3.871, 18.636], [9.322, 3.435, 21.635], [4.307, 6.576, 16.124], [1.669, 1.927, 18.312], [7.913, 5.186, 22.118], [4.205, 10.395, 19.434], [9.325, 10.435, 21.634], [1.227, 5.187, 23.639], [8.249, 6.616, 17.8], [9.21, 10.369, 19.445], [1.226, 1.685, 23.645], [6.482, 8.688, 23.644], [6.8, 10.435, 21.826], [5.326, 3.436, 23.216], [3.889, 8.445, 17.087], [8.206, 0.327, 17.848], [6.801, 6.938, 21.831], [5.333, 10.434, 23.216], [1.549, 10.437, 21.83], [4.076, 10.433, 21.635], [0.704, 6.552, 18.794], [9.326, 6.938, 21.632], [5.675, 3.522, 17.954], [2.668, 8.687, 22.118], [2.662, 1.687, 22.119], [2.867, 1.789, 19.985], [8.219, 8.672, 20.024], [1.552, 6.938, 21.824], [5.554, 5.194, 19.962], [10.576, 3.435, 23.218], [5.307, 8.733, 19.622], [7.918, 8.686, 22.119], [1.233, 8.685, 23.641], [2.916, 5.184, 20.005], [4.315, 0.33, 13.135], [4.402, 5.72, 12.554], [2.475, 3.928, 12.704], [1.863, 5.12, 18.552], [8.046, 1.707, 19.998], [8.176, 3.442, 18.043], [0.291, 9.355, 13.581], [2.263, 0.372, 15.446], [10.464, 8.933, 18.792], [7.857, 7.143, 16.128], [6.574, 5.902, 15.575], [1.188, 8.663, 16.117], [6.953, 3.911, 15.437], [8.173, 8.252, 12.437], [10.537, 8.299, 14.906], [9.292, 1.666, 15.984], [0.772, 1.512, 16.433], [6.438, 8.167, 13.495]]}, "run_times": ["melt and quench of 2 cells with the learned potential PET-MAD, 64 runs (162 atoms): 2,296 to 6,358 s each on 4 vCPUs (AMD EPYC, Intel Xeon).", "r²SCAN relaxation, 126 runs (162 atoms): 115 to 1,462 s each on 16 vCPUs (AMD EPYC, Intel Xeon).", "HSE06 single point, 4 runs (162 atoms): 617 to 666 s each on 16 vCPUs (AMD EPYC)."]}